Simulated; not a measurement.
{"material": "amorphous Ge₂₅Sb₁₄Se₅₅Te₆", "nominal_atomic_percent": {"Ge": 25.0, "Sb": 14.0, "Se": 55.0, "Te": 6.0}, "how_its_cells_were_made": "A learned potential (a NEP) cooled 6 melts of about 100 atoms (starting temperature 1200 K) at 0.7 K/ps, under 0.3 GPa, and another, PET-MAD, annealed them. VASP, in r²SCAN+rVV10 without spin, then relaxed each glass's atoms and volume at 0 K. The melts were cooled under a load, which was chosen to bring six trial glasses near their measured densities. So fast a quench leaves more disorder than a real glass has, and the composition may really crystallise or unmix.", "cell": "Number 4 of 6. One cell's values scatter about the glass's.", "atoms_in_the_cell": {"Ge": 25, "Sb": 14, "Se": 55, "Te": 6}, "structure": {"method": "A learned potential's quench, last relaxed in r²SCAN+rVV10 by our DFT code.", "cubic_cell_side_angstrom": 14.407, "positions_angstrom": {"Ge": [[14.18, 5.45, 14.15], [2.9, 5.22, 6.96], [3.7, 6.63, 4.56], [0.34, 4.41, 9.59], [8.94, 0.4, 1.68], [2.72, 12.66, 10.32], [14.1, 7.4, 7.66], [1.55, 7.47, 2.17], [14.24, 7.64, 11.35], [7.33, 9.88, 5.62], [14.13, 11.13, 10.89], [9.32, 9.23, 2.12], [9.23, 2.05, 10.27], [2.36, 3.93, 3.47], [0.89, 10.99, 1.99], [13.44, 2.86, 1.91], [8.43, 7.76, 0.28], [7.71, 14.35, 6.79], [5.33, 7.68, 6.77], [0.68, 2.3, 6.64], [9.83, 11.88, 14.19], [7.22, 14.25, 4.27], [10.73, 13.32, 8.81], [14.25, 13.05, 7.54], [0.17, 3.25, 13.05]], "Sb": [[8.37, 5.07, 6.8], [10.96, 4.99, 10.13], [6.16, 13.84, 10.51], [10.04, 2.31, 4.48], [9.9, 10.91, 5.92], [6.58, 6.61, 10.68], [4.43, 12.1, 2.75], [10.79, 8.18, 5.83], [8.44, 10.66, 11.3], [3.68, 9.01, 10.34], [0.69, 13.82, 4.16], [7.16, 4.74, 1.2], [4.21, 2.38, 14.35], [2.11, 13.84, 0.07]], "Se": [[12.97, 13.97, 9.28], [7.4, 7.18, 5.44], [10.49, 4.79, 5.28], [2.53, 11.23, 0.28], [1.96, 6.33, 0.16], [13.35, 5.11, 7.76], [13.16, 12.5, 5.56], [1.46, 5.96, 10.98], [4.32, 11.31, 11.46], [6.29, 3.59, 13.37], [10.12, 0.18, 6.95], [10.22, 14.22, 14.22], [7.1, 12.67, 8.37], [12.87, 5.15, 1.71], [2.15, 3.28, 8.59], [4.66, 7.57, 12.22], [10.97, 10.83, 1.56], [1.68, 0.0, 6.94], [3.54, 8.48, 2.83], [7.02, 2.3, 4.58], [2.35, 2.55, 12.41], [9.82, 14.19, 10.86], [9.47, 5.62, 0.38], [3.24, 14.38, 2.52], [9.69, 2.66, 1.9], [10.5, 7.58, 3.32], [13.88, 12.84, 1.89], [13.15, 1.72, 14.23], [13.42, 2.99, 10.93], [12.68, 6.88, 12.97], [2.02, 7.53, 7.7], [12.82, 1.89, 3.92], [9.59, 3.66, 11.97], [10.89, 11.16, 12.17], [12.95, 8.42, 9.52], [9.25, 6.56, 8.77], [6.68, 2.13, 7.04], [1.4, 2.71, 1.69], [5.09, 5.52, 8.03], [13.42, 8.55, 5.74], [4.52, 14.35, 13.42], [14.09, 8.94, 1.94], [5.48, 12.77, 5.02], [1.16, 9.41, 12.15], [9.48, 13.55, 3.58], [3.91, 0.05, 9.39], [2.76, 2.49, 5.27], [7.44, 10.2, 3.17], [10.51, 2.97, 8.51], [10.55, 10.94, 8.51], [6.22, 7.19, 0.83], [0.96, 13.25, 11.73], [1.14, 5.96, 4.1], [4.48, 4.8, 3.01], [6.59, 0.17, 1.8]], "Te": [[1.37, 11.09, 8.59], [2.12, 11.26, 4.33], [6.41, 8.93, 9.08], [8.93, 7.93, 12.05], [6.63, 2.17, 9.97], [7.34, 11.27, 13.89]]}}, "density": {"method": "The volume that VASP's r²SCAN+rVV10 gave after the learned potential's quench.", "known_error": "It was about 4% under the measured density in 32 chalcogenide glasses and films.", "g_per_cm3": 4.79}, "thermal_conductivity": {"method": "Calculated by the harmonic theory of Allen and Feldman, in r²SCAN+rVV10 without spin, by our plane-wave PAW DFT code. That relaxed the cell's atoms again at its volume, to 0.003 eV/Å, and found its force constants by perturbation theory, at 300 eV and Γ. They were interpolated to 4×4×4 wavevectors, with the long-ranged forces of the Born charges. A mode's diffusivity sums its couplings to the others by the heat flux, and we gave that sum's delta function a Gaussian's standard deviation of 0.37 meV, which is four spacings of the lower half of the modes. The modes have Bose–Einstein statistics, and the structure is frozen at every temperature. Anharmonicity, the long free paths of sound waves, any electrons' heat and a film's interfaces are left out.", "known_error": "It usually reads low, and it failed its check on changes. For about 35 chalcogenide glasses and films at room temperature, it gave a median of about 0.75 of the measured value, and 0.6 to 1.15 for eight in ten. Most bulk selenides read about 0.7, as did Ge₂Sb₂Te₅, the best-measured film, while one laboratory's films and two Te-rich glasses mostly read high. It followed the changes among bulk Ge–Ga–Se glasses, but among like tellurides it did worse than assuming none. Other temperatures are unchecked, and many such glasses soften or crystallise below 600 K.", "at_300_k_w_per_m_k": 0.159, "along_x_y_and_z_at_300_k_w_per_m_k": [0.134, 0.168, 0.176], "by_temperature_w_per_m_k": {"100 K": 0.144, "150 K": 0.153, "200 K": 0.156, "250 K": 0.158, "300 K": 0.159, "400 K": 0.16, "500 K": 0.161, "600 K": 0.161}}, "dielectric_response": {"method": "Perturbation theory in r²SCAN+rVV10 by our DFT code, on one shifted k-point, with the ions' part from the harmonic modes at Γ. One soft mode can dominate that part in a cell.", "known_error": "These weren't checked against measurements, and defect levels in a quenched cell's gap can inflate them. In 99 chalcogenide cells the electronic constant was a median 6% above that of a method in VASP, and the static one 9%.", "electronic_dielectric_constant": 9.09, "static_dielectric_constant": 17.3, "mean_born_charges_e": {"Ge": 2.38, "Sb": 2.9, "Se": -1.69, "Te": -1.22}}, "run_times": ["r²SCAN+rVV10 relaxation, perturbation theory with a field and Allen–Feldman sums in our DFT code (100 atoms): 1,028 s on 16 vCPUs (AMD EPYC)."]}